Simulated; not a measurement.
{"formula": "Fe2Ni", "space_group": "Immm", "property": "Bader charges", "method": {"name": "r²SCAN, with Bader's analysis of the density", "program": "our DFT code", "known_error": "In our tests on over 100 crystals, our DFT code's and VASP's mean charges of an element differed by 0.01 e in the median, and by about 0.3 e at most, in perchlorates, where our DFT code's match a calculation with all the electrons."}, "notes": ["A Bader charge is not an oxidation state: in a salt it's usually smaller, and in an alloy it also counts how the atoms share the space.", "Our own script averages the atoms' charges, and gives any maximum of the density on a bond between two like atoms of a non-metal or metalloid to those atoms.", "Electrons between the atoms, as in an electride, count as an atom's unless the density has a maximum there.", "The remaining notes are on the crystal's structure and ground state.", "r²SCAN puts the magnetic metals Cr, Fe and Co too low in energy beside many of their compounds, so one that has been made can seem unstable, most of all where that element is among its competing phases.", "r²SCAN can give a metal moments that are too large, or that the real one lacks, and can choose the wrong order."], "values": {"mean_charges_e": {"Fe": 0.2, "Ni": -0.39}, "mean_basin_volumes_Å3": {"Fe": 11.2, "Ni": 12.2}}, "structure": {"cell": {"a": 2.635, "b": 3.159, "c": 8.328}, "sites": [["Fe", "4i", 0, 0, 0.3348], ["Ni", "2a", 0, 0, 0]], "relaxed_in": "r²SCAN", "starting_structure": "a calculated one from the Alexandria database"}, "ground_state": {"method": "r²SCAN", "program": "our DFT code", "energy_above_hull_meV_per_atom": 38, "magnetic_order": "ferromagnetic"}, "run_times": {"this_property": ["Our DFT code, r²SCAN single point with Bader charges (3 atoms, 6,480 k-points, spin-polarised): 45 s on 16 vCPUs (AMD EPYC)."]}}